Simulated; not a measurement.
{"formula": "CrZr3S6", "space_group": "R-3", "property": "plasma frequency and Fermi velocity", "method": {"name": "r²SCAN", "program": "The DFT code and BoltzTraP2 26.3.1", "known_error": "In our tests on 28 metals, its plasma frequencies missed the measured ones by 13% in the median and were mostly too high, most of all in the magnets Fe and FeSn, at 1.7 and 2.6 times the measured."}, "notes": ["BoltzTraP2 interpolated the bands from 774 irreducible k-points. The sums over the Fermi surface are at 300 K, without spin–orbit coupling. The plasma frequency is Drude's, unscreened. All electrons are taken to have one mean free path λ, which isn't calculated. Correlations that make electrons heavier are left out.", "These are the figures of the magnetic order that is given, and can change much with that order.", "The remaining notes are on the crystal's structure and ground state.", "Without a U, r²SCAN can turn an insulating sulfide or selenide with moments into a metal, as r²SCAN did GaV₄S₈ in our tests, though most such metals had no gap in HSE06 either.", "r²SCAN can give a metal moments that are too large, or that the real one lacks, and can choose the wrong order."], "caution": "The crystal's structure or ground state is in some doubt; see the notes after the results.", "structure": {"cell": {"a": 6.256, "c": 18.162}, "sites": [["Cr", "3a", 0, 0, 0], ["Zr", "3b", 0, 0, 0.5], ["Zr", "6c", 0, 0, 0.174], ["S", "18f", 0.0055, 0.326, 0.0826]], "relaxed_in": "r²SCAN", "starting_structure": "a calculated one from the Alexandria database"}, "values": {"plasma_frequency_eV": 2.16, "rms_fermi_velocity_1e5_m_per_s": 3.7, "resistivity_times_mean_free_path_1e-16_ohm_m2": 40.3, "lowest_plasma_frequency_eV": 0.66, "highest_plasma_frequency_eV": 2.6, "resistivity_times_mean_free_path_along_best_axis_1e-16_ohm_m2": 27.8, "resistivity_times_mean_free_path_along_worst_axis_1e-16_ohm_m2": 394}, "ground_state": {"method": "r²SCAN", "program": "dft", "energy_above_hull_meV_per_atom": 6, "magnetic_order": "antiferromagnetic"}, "notes_on_the_results": {"notes": ["The plasma frequency is 2.60 eV in the ab plane and 0.66 along c, with a root mean square of 2.16. On their own k-mesh, these sums have 0.27 states per eV and atom at the Fermi level.", "The resistivity times λ is 27.8 × 10⁻¹⁶ Ω m² in the ab plane and 394 along c, with a harmonic mean of 40.3.", "The remaining notes are on the crystal's structure and ground state.", "The Cr ions lie on a symmetry axis and, by a rough count from the net moment, may have their d level partly filled. Uniform strains that split it led to no clearly lower state, but no run started from a Jahn–Teller distortion that alternates from ion to ion. So r²SCAN could have missed a gap that needs such a distortion, or an order of the orbitals or charges."]}, "run_times": {"this_property": ["r²SCAN single point with band energies, 8 runs (20 atoms, 256 k-points, spin-polarised): from 26 s (bands at 42 k-points) to 1.8 min (bands at 320 k-points) on 16 vCPUs (AMD EPYC), summing to 10 min.", "BoltzTraP2, band interpolation and Boltzmann transport, 4 runs (20 atoms): from 4 s (12 bands, 42 irreducible k-points) to 6 s (14 bands, 774 irreducible k-points) on 4 vCPUs (AMD EPYC), summing to 18 s.", "Together these used 2.8 vCPU-hours."]}}